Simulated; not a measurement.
{"formula": "Ba3CrSn2O9", "space_group": "C2/m", "property": "relaxed structure and formation energy", "method": {"name": "r²SCAN+U (U = 1 eV on Cr)", "program": "dft", "known_error": "On oxides and halides with a U in our tests, it missed measured formation enthalpies by 0.03 eV per atom and volumes by 1% on average. Its competing phases and elements may have used any of our builds. Put on one zero, their energies agreed within 0.13 meV per atom in nine of ten, but about one magnetic run in fifty ended in another state."}, "notes": ["A learned potential took the relaxation's first steps, and DFT finished it. No distortion of lower symmetry was looked for, except any that an order of spins or orbitals brings, so the crystal may be unstable against one.", "The values with spin–orbit coupling rest on a further run, with no atom moved and the spins started along c. All the others leave it out.", "The hull is built from a list of measured and predicted phases of these elements, in the same method. Most of those were relaxed by a learned potential and then loosely by DFT, which in a few left the potential's cell as it was.", "The energies of the metals with a U, and of O₂, F₂ and Cl₂, each have a shift that is fitted to measured formation enthalpies.", "A label such as Ba1 counts that element's sites, in the structure's order.", "The formation energy is relative to bcc Ba, Cr's fitted energy, grey Sn and O₂'s fitted energy.", "Its gap is called direct or indirect in the zone of the magnetic cell, which is twice as large as the crystal's primitive cell and folds its bands.", "r²SCAN+U can choose the wrong magnetic order, or give one to a crystal that really has none.", "With a U, an order of the d orbitals can distort a crystal far more than it really does."], "caution": "Some of these results are doubtful; see the notes after them.", "values": {"formation_energy_eV_per_atom": -2.533, "energy_above_hull_meV_per_atom": 55, "band_gap_eV": 0.71, "gap_is_direct": false, "least_direct_gap_eV": 0.74, "density_g_per_cm3": 6.98, "volume_Å3_per_atom": 13.41, "magnetic_order": "antiferromagnetic", "kind_of_order_is_decided_in_this_method": true, "net_moment_μB_per_formula_unit": 0.0, "formation_energy_with_spin_orbit_eV_per_atom": -2.53, "band_gap_with_spin_orbit_eV": 0.71, "dimensions_of_bonding": 3, "is_polar": false, "nearest_neighbours_Å": {"Cr–O": 1.93, "Sn–O": 2.05, "Ba–O": 2.8}, "neighbours": {"Ba1 and Ba2": "12 O at 2.80 to 2.90 Å [BaO₁₂ cuboctahedron]", "Cr": "6 O (4 at 1.93 and 2 at 2.02 Å) [CrO₆ octahedron]", "Sn": "6 O (3 at 2.05, 1 at 2.07 and 2 at 2.10 Å) [SnO₆ octahedron]", "O1 and O2": "2 Sn at 2.05 to 2.07 Å (180° apart) and 4 Ba at 2.86 to 2.89 Å", "O3 and O4": "1 Cr at 1.93 to 2.02 Å, 1 Sn at 2.05 to 2.10 Å (Cr–O–Sn 178 to 179°) and 4 Ba at 2.80 to 2.90 Å"}, "shortest_distances_of_other_pairs_Å": {"Ba–Sn": 3.46, "Ba–Cr": 3.5}, "lowest_mixture_of_other_formulas": [{"formula": "BaSnO3", "space_group": "Pm-3m", "share_of_atoms": 0.667, "formation_energy_eV_per_atom": -2.552, "structure_is_from": "the Materials Project"}, {"formula": "Ba3Cr2O8", "space_group": "C2", "share_of_atoms": 0.217, "formation_energy_eV_per_atom": -2.686, "structure_is_from": "the Materials Project"}, {"formula": "BaCr2O4", "space_group": "Pmmn", "share_of_atoms": 0.117, "formation_energy_eV_per_atom": -2.611, "structure_is_from": "the Materials Project"}], "energy_above_that_mixture_meV_per_atom": 55}, "structure": {"cell": {"a": 9.989, "b": 5.724, "c": 7.039, "beta": 90.59}, "sites": [["Ba", "2a", 0, 0, 0], ["Ba", "4i", 0.3322, 0, 0.6633], ["Cr", "2c", 0, 0, 0.5], ["Sn", "4i", 0.3335, 0, 0.1722], ["O", "2b", 0, 0.5, 0], ["O", "4e", 0.25, 0.25, 0], ["O", "4i", 0.1665, 0, 0.3399], ["O", "8j", 0.0775, 0.2393, 0.6597]], "relaxed_in": "r²SCAN+U (U = 1 eV on Cr)", "before_relaxation": {"source": "a calculated one, made by putting other elements into a structure from the Materials Project or the Crystallography Open Database and relaxing it with the learned potential PET-OMat", "space_group": "P-3m1", "cell": {"a": 5.822, "c": 7.145}, "sites": [["Ba", "1a", 0, 0, 0], ["Ba", "2d", "1/3", "2/3", 0.3365], ["Cr", "1b", 0, 0, 0.5], ["Sn", "2d", "1/3", "2/3", 0.8278], ["O", "3e", 0.5, 0, 0], ["O", "6i", 0.1615, 0.8385, 0.6599]]}}, "notes_on_the_results": {"notes": ["The crystal's relaxation began in space group P-3m1 with 15 atoms in the primitive cell, and didn't keep that symmetry.", "Through its 12 O, Ba1 shares faces with 6 Ba, 2 Cr and 6 Sn, and corners with 12 Ba. Through its 12 O, Ba2 shares faces with 6 Ba, 3 Cr and 5 Sn, and corners with 12 Ba. Through its 6 O, Cr shares faces with 8 Ba, and corners with 6 Sn. Through its 6 O, Sn shares faces with 8 Ba, and corners with 3 Cr and 3 Sn (Sn–O–Sn 180°).", "Another structure of this formula, one from Alexandria in space group P-3m1, lies 2 meV per atom above the crystal, which counts as a tie, and has nearly the same volume.", "Occupations of the d shells' natural orbitals, out of 1 for each spin, with U = 1 eV on Cr: Cr, majority 0.98 × 2, 0.42, 0.37, 0.34 and minority 0.32, 0.29, 0.21, 0.16 × 2.", "The electrons with a U may settle in several states, and this is the lowest that a search found in this cell. The orbitals with a U have less symmetry than the starting structure, and the atoms were free to follow.", "In our tests on oxides of tetravalent or pentavalent Cr, so narrow a gap in r²SCAN with a U was typically a quarter of HSE06's. So it may be several times too narrow, though the only one that we could set against measurement was too wide."]}, "run_times": {"relaxation_and_ground_state": ["r²SCAN+U single point (15 atoms, 4×4×4 k-mesh, spin-polarised): 24 s on 4 vCPUs (AMD EPYC).", "r²SCAN+U search for the lowest filling of the orbitals, 3 runs (spin-polarised, light settings): from 19 s (30 atoms, 8 k-points) to 2.8 min (15 atoms, 18 k-points) on 4 vCPUs (AMD EPYC), summing to 5.0 min.", "r²SCAN+U single point, 11 runs: from 15 s (30 atoms, 18 k-points, spin-polarised, light settings) to 28 s (15 atoms, 48 k-points, spin-polarised) on 4 vCPUs (AMD EPYC), summing to 4.1 min.", "r²SCAN+U single point, 11 runs (spin-polarised): from 9 s (15 atoms, 100 k-points, light settings) to 33 s (30 atoms, 120 k-points) on 16 vCPUs (AMD EPYC), summing to 2.9 min.", "r²SCAN+U relaxation, 4 runs (15 atoms, spin-polarised): from 19 s (100 k-points, 6 steps) to 48 s (90 k-points, 10 steps) on 16 vCPUs (AMD EPYC), summing to 2.3 min.", "r²SCAN+U single point with band energies, 3 runs (30 atoms, spin-polarised): from 17 s (36 k-points, bands at 12 k-points) to 67 s (120 k-points, bands at 117 k-points) on 16 vCPUs (AMD EPYC), summing to 1.9 min.", "r²SCAN+U+SOC single point with band energies (30 atoms, 36 k-points, bands at 12 k-points): 4.5 min on 16 vCPUs (AMD EPYC).", "Together these used 3.7 vCPU-hours."]}}